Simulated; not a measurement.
{"film": "amorphous In–Ga–Zn oxide (In:Ga:Zn = 2:1:1)", "defect": "an oxygen vacancy", "method": "Plane-wave PAW DFT in VASP 6.6.1, with the potentials In_d, Ga_d_GW, Zn, O and H, at 450 eV, in a periodic amorphous cell of about 72 metal atoms, made self-consistent at the one k-point (¼, ¼, ¼). Each run begins with a rough one in PBEsol, which in a charged cell gives a BRMIX warning, as it starts from neutral atoms. Every run is a single point at a structure that r²SCAN relaxed in our DFT code, in a cell that a learned potential had quenched. A defect's structure is a minimum from a search about one site. It needn't be the lowest there, nor its charge the stable one. The cell has one defect for about 100 O, and a uniform background cancels any charge. Its O are matched to the perfect film's by the least movement, which also names any vacant site, and a distance from the defect is from the nearest of that site and its H. r²SCAN and LAK are meta-GGAs, and HSE06 is a screened hybrid. A shift is a core electron's binding energy, as XPS sees it, less its element's mean in the perfect cell. An initial-state shift has no hole, and is that of the depth of r²SCAN's 1s level, for the metals too. A shift with the hole comes from the cost in total energy of taking an electron from one atom's O 1s, In 3d, Ga 2p or Zn 2p shell and out of the cell, while the valence electrons relax, without spin, and the atoms and the other core electrons are held. That cost less the 1s level's depth is set against its mean over eight O, or two atoms of that metal, drawn at random from the perfect cell, and the difference is added to the initial-state shift. A defect's cell is aligned with the perfect one on the levels of the half of the atoms that lie furthest from the defect. The atoms described are any hydroxyl's O, the nearest metal to any H on metal and, where electrons are trapped, the nearby metal or pair of metals whose spheres gain most s electrons in r²SCAN. Beside an H, those must also match the metals that hold the electrons in our DFT code. If that leaves no O or no metal, the most changed one is added, which is that within 4 Å whose 1s level the defect moves most, up or down. In, Ga and Zn count as bonded to O within 2.65, 2.35 and 2.5 Å, and to H within 2.45, 2.2 and 2.25, and H to O within 1.3.", "film's_making": "The film is modelled by 8 cubic, periodic and stoichiometric cells of 171 atoms, with no surface and no hydrogen of their own. A learned potential cooled each from a melt, at 10 K/ps from 1,900 to 700 K, at no pressure. r²SCAN relaxed the cells to zero pressure, though a cube keeps a shear stress of about 1 GPa, and aged them: it put a vacancy (neutral, and +2) or a proton at each O, or a hydride beside each metal atom, relaxed, undid that and relaxed again, and kept any form that was over 0.04 eV lower with no O–O or metal–metal bond. A wider search can still find lower ones. A sputtered or ALD film isn't made so, and its structure may differ.", "known_errors": "An initial-state shift can have the wrong sign beside a defect: in our first 450 or so defects, r²SCAN's hole added 0.4 to 1.0 eV at a hydroxyl, and took 0.3 to 1.0 eV from a metal with trapped electrons, 0.2 ± 0.1 from a hydride's metal and 0.1 ± 0.2 from an O beside a vacancy. Beside a charged defect that was alone, with no free carriers, the shifts would be roughly 0.2 eV higher for each positive charge and lower for each negative one, which can be 100% of them, and that isn't added. The few drawn atoms leave the zero of the shifts with a hole unsure by about 0.04 eV, or 8% of a shift of 0.5 eV. In five defects' cells, a cutoff of 600 eV or four k-points moved r²SCAN's shifts by at most 0.01 eV, or 2% of their mean size. Between gases, such shifts were within about 5% of those of PySCF with all electrons, though each metal had only two or three gases. No larger cell was tried, and no second code has repeated a film.", "lab_check": "Against hydroxyls' measured O 1s shifts in eight crystalline hydroxides and oxyhydroxides, r²SCAN's were 14% (0.16 eV) off on average, mostly too small, which passes our bar of 25%. LAK's and HSE06's were 12% off. In amorphous InGaZnO₄, ZnGa₂O₄ and ZnAl₂O₄, seven separations of O 1s from a metal's line, less the same in that metal's own oxide, were 92% (0.23 eV) off in r²SCAN, which misses that bar, though the sources themselves scatter by 0.1 to 0.3 eV. The shifts of metal–metal bonds in GaSe and InSe had the right sign and were 33% too small, but are too few for a test. No shift at a vacancy or a hydride was checked.", "series": "XPS shifts: oxygen vacancies in amorphous In–Ga–Zn oxide (In:Ga:Zn = 2:1:1)", "cell": {"name": "cell 5, site 170", "atoms_with_no_defect": "In36 Ga18 Zn18 O99", "side_Å": 13.19, "film's_density_g/cm³": 6.1}, "charge": "+2", "metals_about_the_vacant_site_in_the_perfect_film": "InGaZn2", "atoms_within_4_Å_of_the_defect_or_described_below,_by_their_numbers_in_this_cell,_xyz_in_Å": "the vacant site: 0.00 0.00 0.00; Zn 62: -1.36 0.99 -0.87; O 126: -0.67 -1.13 -1.52; O 150: -1.40 1.34 0.99; In 35: 0.37 1.08 2.06; Zn 59: -1.77 -2.11 -0.11; Ga 53: 1.01 -1.72 -1.92; O 111: 2.38 0.24 1.67; O 86: 2.17 1.96 -0.61; O 154: -0.37 2.36 -1.81; O 87: 1.92 -2.46 -0.51; O 127: -3.01 -1.01 0.88; O 122: -0.53 -3.13 0.91; O 107: 1.80 -0.34 -2.83; O 163: -0.19 -0.49 3.36; O 133: -2.97 0.41 -1.85; Ga 50: 2.46 1.26 -2.24; O 149: 0.26 3.50 1.20; In 14: 0.94 3.67 -0.86; In 10: 3.31 -1.82 0.92; In 15: -2.21 -1.27 -3.00; In 27: -0.24 -2.63 2.92; Zn 55: -3.32 1.39 1.70", "about_this_form": ["The film doesn't go back once this defect is undone, so its changes include a lasting rearrangement."], "atoms": [{"line": "O 1s of atom 126", "is": "the most changed O within 4 Å", "neighbours_(and_how_many_O_each_metal_has)": "Ga at 1.83 Å (4 O), Zn at 2.04 Å (4 O), In at 2.13 Å (5 O), Zn at 2.32 Å (4 O)", "from_the_defect_Å": 2.01, "in_the_perfect_film": "Ga at 1.81 Å (4 O), Zn at 1.95 Å (4 O), In at 2.04 Å (5 O)", "moved_from_there_Å": 0.81, "initial-state_shift_in_r²SCAN_eV": 0.79, "of_which_the_change_from_the_perfect_film_eV": 1.07, "shift_with_the_hole_eV": {"r²SCAN": 0.84, "LAK": 0.83, "HSE06": 0.85}}, {"line": "Zn 2p of atom 62", "is": "the most changed metal within 4 Å", "neighbours": "O at 1.89, 1.94, 1.97 and 2.32 Å; nearest metal Zn at 3.21 Å", "from_the_defect_Å": 1.89, "in_the_perfect_film": "O at 1.92, 1.94, 2.00 and 2.03 Å; nearest metal Zn at 3.00 Å", "moved_from_there_Å": 0.33, "initial-state_shift_in_r²SCAN_eV": 0.35, "of_which_the_change_from_the_perfect_film_eV": 0.49, "shift_with_the_hole_eV": {"r²SCAN": 0.37, "LAK": 0.38, "HSE06": 0.39}}], "other_atoms_within_4_Å": {"columns": "the atom (and its neighbours), its distance from the defect in Å, its initial-state shift in r²SCAN, and the change in that from the perfect film, in eV", "rows": ["O 150 (InZn2) 2.18 -0.17 0.19", "In 35 (5 O) 2.36 0.55 0.25", "Zn 59 (4 O) 2.76 0.31 0.10", "Ga 53 (4 O) 2.77 0.59 0.40", "O 111 (In4) 2.92 0.26 0.31", "O 86 (In2Ga) 2.99 0.42 0.20", "O 154 (InGaZn) 2.99 0.07 0.14", "O 87 (InGa2) 3.16 0.69 0.25", "O 127 (In2Zn, was In2Zn2) 3.30 -0.44 -0.56", "O 122 (InGaZn) 3.30 0.22 0.02", "O 107 (InGa2) 3.37 0.57 -0.06", "O 163 (In3Zn) 3.40 0.09 -0.12", "O 133 (In2Zn2) 3.52 0.47 0.10", "Ga 50 (4 O) 3.56 0.10 0.06", "O 149 (In3Ga, was In2Ga) 3.71 0.38 0.49", "In 14 (5 O) 3.88 0.19 0.23", "In 10 (6 O) 3.89 0.36 0.48", "In 15 (5 O) 3.94 0.53 0.45", "In 27 (6 O, was 5 O) 3.94 -0.01 -0.31", "Zn 55 (4 O) 3.98 -0.27 -0.03"]}, "initial-state_shifts_in_r²SCAN_of_the_cell's_98_O": {"mean_change_from_the_perfect_film_of_the_12_within_4_Å_eV": 0.17, "greatest_eV": {"here": 0.92, "at_the_same_sites_in_the_perfect_film": 0.77}, "number_over_+0.8_eV": {"here": 3, "at_the_same_sites_in_the_perfect_film": 0}}, "rough_addition_to_the_shifts_beside_the_defect_if_it_were_alone,_with_no_background_or_free_carriers,_as_a_point_charge_in_the_film's_calculated_static_permittivity_eV": 0.37, "mean_seconds_for_one_hole_on_16_vCPUs,_with_the_last_two_starting_from_r²SCAN's_orbitals": {"the start in PBEsol": 392, "r²SCAN": 604, "LAK": 852, "HSE06": 3136}, "run_times": ["r²SCAN ground state, with core levels and field gradients, in VASP, 2 runs (170 to 171 atoms): 668 to 950 s each on 16 vCPUs (AMD EPYC, Intel Xeon).", "single points with a core hole in r²SCAN, then LAK, then HSE06, in VASP, 2 runs (170 atoms): 4,440 to 5,533 s each on 16 vCPUs (AMD EPYC, Intel Xeon).", "LAK ground state, with core levels and field gradients, in VASP (170 atoms): 806 s on 16 vCPUs (Intel Xeon).", "HSE06 ground state, with core levels and field gradients, in VASP (170 atoms): 4,270 s on 16 vCPUs (AMD EPYC)."]}